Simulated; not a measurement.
{"material": "amorphous SiO₂/largely crystalline HfO₂ with an oxide layer of 75% P and 25% Zr", "family": "dipole layers between amorphous silica and largely crystalline hafnia", "design": {"dopant": "Zr", "codopant": "P", "share": 75}, "added_cations_1e14_per_cm2": {"P": 5.44, "Zr": 1.81}, "method": "Learned potentials made this structure. NEP89 quenched the two films, and PET-MAD relaxed them, and then, with every mass set to 25 u, melted the middle of the stack at 5000 K, held it at 3200 K for 4.5 ps, cooled it to 1400 K in 9 ps and then to 100 K, and relaxed it. r²SCAN at 500 eV (PAW, Γ point, dipole correction) then relaxed it for up to 12 steps, towards 0.12 eV/Å. Atoms tagged 0 stayed where the potentials put them, and those tagged 2 moved as one body. The undoped stacks' and crystalline oxides' values were calculated beforehand in the DFT code, with the same PAW files. A threshold shift is the vacuum step of a blank, which is the same stack with a layer of HfO₂, less this stack's. In trials with P alone, no chain of bonds joined the silica to the hafnia in 3 of 16 cells. The shift of such a cell is that of two separate faces with the oxide between them, and not of a bonded gate stack.", "check_against_measurements": "This method missed its check: for six elements, differences between mean shifts were 0.32 V off, where 0.25 was allowed and predicting no change gives 0.44. That supports a large change's direction, and not its size. The other quantities are unchecked. No measured shift was compared for P. No measured shift was compared for Zr.", "limits": "There is no silicon channel, gate metal or fixed charge, and the layer was put at the interface by hand. The potentials have no explicit long-range electrostatics. PET-MAD's energies favour large dipoles more than r²SCAN's do, so it probably exaggerates differences between layers. The slab's free faces can set its gap. The melt's height is fixed by an assumed volume for each oxide, which the added thickness mostly repeats.", "note": "This is one small glass. Its step scatters from glass to glass by 0.6 to 1.2 V, depending on the layer, so only the mean of many is a prediction. A state's shares are as the DFT code divides it among the atoms, and another division would give other shares.", "zero_of_the_shifts": "The blank only adds HfO₂ to HfO₂, which should shift nothing, yet its vacuum step lies 0.26 ± 0.05 V from that of the stack with no layer, for an unknown cause. So the zero of these shifts is unsure by about that much, and those from the blank were mostly more negative than the measured ones.", "threshold_shift_of_all_cells_V": {"mean": -0.471, "standard_error": 0.108, "cells": 128, "mean_from_the_stack_with_no_layer": -0.206}, "r2SCAN": {"vacuum_step_hafnia_less_silica_eV": -1.976, "slab_gap_eV": 4.195, "highest_filled_state_shares": {"O": 0.95, "Si": 0.01, "Hf": 0.01, "P": 0.01, "Zr": 0.01}, "lowest_empty_state_shares": {"O": 0.44, "Si": 0.0, "Hf": 0.54, "P": 0.01, "Zr": 0.01}, "threshold_shift_V": 0.296, "largest_force_left_eV_per_angstrom": 0.072, "dopants": {"P": {"effective_coordination_number": 3.88, "oxygen_bond_angstrom": 1.538, "share_of_its_oxygens_on_Si": 0.32, "share_of_its_oxygens_on_Hf": 0.41}, "Zr": {"effective_coordination_number": 5.79, "oxygen_bond_angstrom": 2.088, "share_of_its_oxygens_on_Si": 0.17, "share_of_its_oxygens_on_Hf": 0.67}}, "Si_O_Si_bridges": 43, "oxygens_on_one_Si": 10, "O_O_bonds": 0}, "structure_from_the_learned_potentials": {"cell_angstrom": [10.5, 10.5, 30.0], "elements": "O O Si O O Si O Si Si O O O Si O O O O O O O O O O Si O O O O O Si Si O Si Si O O O O Si O O O O Si Si O Si Si Si O O Si Si O Si O O O Si O O O Si O Si O O Si O O O Si O O Hf O O O Hf O Hf O O O O O O Hf O O Hf O O O O O Hf O Hf O Hf O Hf O Hf Hf O Hf Hf Hf O Hf O O Hf O O Hf O Hf O Hf O O O O O O O O Hf Hf O Hf O O O O Hf O Hf O O O P O O O O O O O O Zr O P O P P O O O O O Zr O O P O O P", "tags": "101110010000011110111100011001100101111000100010100000101101001000011010121221211211122112111121122211222212222121212122112212211112111222211212111111111111111111111111111", "positions_angstrom": [[6.685, 7.056, 11.174], [4.267, 9.809, 8.896], [2.72, 1.328, 11.969], [10.034, 3.431, 13.687], [4.121, 1.334, 12.699], [1.011, 0.326, 6.849], [6.202, 9.382, 6.976], [6.859, 10.372, 12.04], [4.406, 6.244, 7.318], [1.91, 1.123, 5.747], [3.037, 5.492, 7.708], [6.726, 3.792, 5.288], [10.164, 8.204, 6.736], [1.04, 6.851, 10.344], [1.738, 0.324, 12.903], [0.378, 8.918, 12.175], [8.341, 3.204, 11.672], [7.624, 4.59, 7.706], [2.431, 8.894, 10.511], [6.858, 0.592, 13.478], [1.886, 2.694, 11.88], [2.773, 0.889, 10.4], [8.337, 10.475, 7.966], [10.288, 6.881, 9.278], [7.386, 8.302, 9.015], [1.913, 4.014, 9.493], [8.001, 9.332, 11.425], [5.408, 3.419, 7.57], [9.9, 5.67, 8.272], [1.533, 7.945, 11.468], [5.992, 7.617, 12.512], [10.489, 1.35, 7.554], [3.357, 1.663, 6.274], [1.722, 4.089, 11.107], [8.288, 2.269, 6.634], [0.176, 4.551, 11.442], [2.887, 4.978, 11.849], [0.402, 1.914, 15.558], [7.823, 7.991, 10.511], [9.252, 4.658, 5.784], [2.946, 2.609, 7.555], [0.332, 9.541, 6.123], [5.667, 9.196, 12.283], [2.288, 4.052, 7.883], [7.985, 3.82, 6.316], [8.599, 2.178, 9.27], [7.55, 2.467, 10.476], [4.647, 9.438, 7.355], [2.779, 10.09, 9.464], [0.233, 6.815, 6.101], [1.908, 10.267, 8.073], [6.268, 4.406, 8.559], [8.918, 1.454, 7.873], [4.84, 5.424, 5.952], [9.886, 3.181, 15.25], [10.433, 8.205, 8.35], [2.246, 7.232, 12.757], [6.492, 3.622, 9.947], [7.622, 9.087, 7.63], [9.118, 7.066, 10.38], [4.16, 0.255, 6.502], [5.475, 5.844, 8.526], [9.427, 4.134, 12.375], [4.175, 7.852, 7.108], [10.364, 5.351, 6.74], [8.543, 8.26, 6.577], [1.026, 4.237, 6.882], [3.314, 5.999, 13.027], [4.745, 6.694, 12.83], [4.233, 2.712, 5.358], [6.792, 1.099, 10.934], [5.255, 3.833, 5.973], [7.976, 4.056, 20.907], [6.559, 0.775, 24.652], [6.749, 2.449, 20.544], [6.562, 4.275, 24.662], [1.308, 0.773, 24.652], [6.075, 1.628, 16.205], [2.603, 9.516, 24.283], [6.076, 5.137, 18.765], [6.752, 5.828, 20.508], [9.329, 2.523, 22.893], [5.433, 0.866, 21.045], [5.506, 9.894, 18.938], [8.67, 6.203, 19.744], [9.0, 7.775, 24.704], [6.607, 6.022, 22.7], [6.869, 3.138, 17.009], [2.991, 2.651, 19.064], [6.604, 9.525, 22.695], [1.857, 6.202, 20.756], [7.977, 0.786, 20.651], [2.759, 7.871, 21.131], [6.018, 7.689, 20.893], [6.608, 2.532, 22.698], [3.553, 6.381, 19.066], [3.093, 9.522, 16.437], [1.356, 6.019, 22.7], [2.606, 2.519, 24.286], [6.56, 7.776, 24.653], [1.658, 9.475, 20.615], [0.104, 2.487, 19.129], [7.855, 9.522, 24.278], [4.076, 9.518, 22.893], [10.442, 0.773, 23.178], [7.856, 2.521, 24.282], [3.558, 4.425, 16.961], [7.856, 6.022, 24.285], [2.604, 6.017, 24.287], [10.441, 7.772, 23.179], [3.749, 7.769, 24.71], [1.616, 2.581, 20.513], [3.754, 4.267, 24.712], [5.408, 4.231, 21.03], [5.19, 7.769, 23.182], [8.314, 9.164, 19.326], [4.078, 6.02, 22.899], [4.223, 0.921, 19.111], [1.307, 7.769, 24.655], [10.444, 4.272, 23.183], [8.089, 2.501, 18.792], [6.637, 9.592, 20.461], [9.0, 0.77, 24.703], [9.327, 9.523, 22.887], [0.149, 7.722, 20.966], [3.748, 0.764, 24.705], [1.358, 2.529, 22.699], [0.191, 0.75, 21.01], [0.256, 4.378, 20.909], [5.522, 2.546, 18.84], [9.734, 7.808, 19.098], [5.195, 4.272, 23.186], [9.721, 6.913, 17.14], [9.488, 0.677, 19.296], [0.322, 9.599, 19.043], [4.08, 2.522, 22.899], [1.354, 9.52, 22.696], [9.004, 4.27, 24.706], [5.19, 0.77, 23.18], [2.772, 4.434, 20.661], [9.296, 4.117, 19.477], [1.311, 4.272, 24.66], [3.456, 0.625, 17.363], [9.328, 6.022, 22.896], [9.262, 5.619, 16.526], [9.546, 0.228, 16.807], [3.948, 2.865, 14.928], [5.703, 4.414, 15.79], [1.257, 6.844, 18.758], [8.548, 4.763, 17.574], [8.428, 2.886, 15.772], [2.9, 7.4, 16.768], [1.294, 10.062, 15.885], [4.196, 4.313, 19.061], [2.728, 0.655, 20.518], [8.479, 6.614, 13.951], [9.676, 7.43, 14.074], [4.171, 4.226, 15.565], [0.026, 0.378, 15.683], [8.547, 5.441, 12.925], [8.208, 5.861, 15.384], [7.115, 7.332, 13.729], [2.819, 8.835, 18.681], [10.375, 4.671, 15.947], [5.15, 1.084, 14.472], [10.086, 10.404, 14.215], [9.935, 0.765, 11.848], [2.676, 7.352, 18.264], [4.325, 9.877, 15.016], [3.497, 5.291, 14.538], [0.24, 10.4, 12.699]]}, "structure_after_r2SCAN": {"cell_angstrom": [10.5, 10.5, 30.0], "elements": "O O Si O O Si O Si Si O O O Si O O O O O O O O O O Si O O O O O Si Si O Si Si O O O O Si O O O O Si Si O Si Si Si O O Si Si O Si O O O Si O O O Si O Si O O Si O O O Si O O Hf O O O Hf O Hf O O O O O O Hf O O Hf O O O O O Hf O Hf O Hf O Hf O Hf Hf O Hf Hf Hf O Hf O O Hf O O Hf O Hf O Hf O O O O O O O O Hf Hf O Hf O O O O Hf O Hf O O O P O O O O O O O O Zr O P O P P O O O O O Zr O O P O O P", "tags": "101110010000011110111100011001100101111000100010100000101101001000011010121221211211122112111121122211222212222121212122112212211112111222211212111111111111111111111111111", "positions_angstrom": [[6.642, 6.999, 11.062], [4.267, 9.809, 8.896], [2.634, 1.357, 11.867], [10.03, 3.481, 13.497], [4.068, 1.263, 12.515], [1.011, 0.326, 6.849], [6.202, 9.382, 6.976], [6.768, 10.315, 11.92], [4.406, 6.244, 7.318], [1.91, 1.123, 5.747], [3.037, 5.492, 7.708], [6.726, 3.792, 5.288], [10.164, 8.204, 6.736], [1.057, 6.863, 10.302], [1.625, 0.363, 12.784], [0.295, 8.949, 12.03], [8.242, 3.112, 11.667], [7.624, 4.59, 7.706], [2.446, 8.928, 10.508], [6.749, 0.515, 13.363], [1.853, 2.755, 11.869], [2.66, 0.949, 10.301], [8.337, 10.475, 7.966], [10.288, 6.881, 9.278], [7.386, 8.302, 9.015], [1.86, 3.969, 9.442], [7.963, 9.277, 11.429], [5.408, 3.419, 7.57], [9.9, 5.67, 8.272], [1.494, 7.987, 11.405], [5.887, 7.592, 12.347], [10.489, 1.35, 7.554], [3.357, 1.663, 6.274], [1.628, 4.094, 11.02], [8.288, 2.269, 6.634], [0.059, 4.528, 11.239], [2.761, 5.071, 11.661], [0.289, 1.869, 15.355], [7.815, 7.952, 10.489], [9.252, 4.658, 5.784], [2.946, 2.609, 7.555], [0.332, 9.541, 6.123], [5.558, 9.158, 12.07], [2.288, 4.052, 7.883], [7.985, 3.82, 6.316], [8.599, 2.178, 9.27], [7.494, 2.415, 10.425], [4.647, 9.438, 7.355], [2.775, 10.108, 9.44], [0.233, 6.815, 6.101], [1.908, 10.267, 8.073], [6.268, 4.406, 8.559], [8.918, 1.454, 7.873], [4.84, 5.424, 5.952], [9.8, 3.151, 15.028], [10.433, 8.205, 8.35], [2.156, 7.286, 12.724], [6.458, 3.597, 9.932], [7.622, 9.087, 7.63], [9.125, 7.052, 10.383], [4.16, 0.255, 6.502], [5.475, 5.844, 8.526], [9.336, 4.128, 12.206], [4.175, 7.852, 7.108], [10.364, 5.351, 6.74], [8.543, 8.26, 6.577], [1.026, 4.237, 6.882], [3.198, 6.026, 12.868], [4.643, 6.678, 12.675], [4.233, 2.712, 5.358], [6.729, 1.033, 10.813], [5.255, 3.833, 5.973], [7.784, 3.949, 20.509], [6.37, 0.64, 24.18], [6.571, 2.322, 20.104], [6.373, 4.139, 24.19], [1.119, 0.638, 24.18], [5.933, 1.617, 15.968], [2.414, 9.38, 23.811], [5.966, 4.903, 18.285], [6.568, 5.706, 20.04], [9.14, 2.388, 22.42], [5.249, 0.725, 20.578], [5.323, 9.749, 18.453], [8.474, 6.117, 19.369], [8.812, 7.64, 24.232], [6.418, 5.886, 22.228], [6.723, 3.177, 16.695], [2.785, 2.501, 18.596], [6.415, 9.39, 22.222], [1.714, 6.06, 20.315], [7.787, 0.66, 20.172], [2.604, 7.735, 20.678], [5.822, 7.557, 20.421], [6.419, 2.396, 22.226], [3.404, 6.237, 18.626], [2.878, 9.35, 16.016], [1.167, 5.884, 22.228], [2.417, 2.384, 23.814], [6.371, 7.641, 24.181], [1.493, 9.334, 20.159], [-0.09, 2.367, 18.692], [7.666, 9.386, 23.806], [3.887, 9.382, 22.42], [10.253, 0.638, 22.706], [7.667, 2.386, 23.81], [3.43, 4.312, 16.64], [7.667, 5.886, 23.813], [2.416, 5.881, 23.815], [10.252, 7.636, 22.707], [3.56, 7.634, 24.238], [1.429, 2.419, 20.049], [3.565, 4.132, 24.24], [5.216, 4.124, 20.571], [5.001, 7.634, 22.71], [8.126, 9.045, 18.881], [3.889, 5.884, 22.427], [4.048, 0.785, 18.638], [1.119, 7.633, 24.183], [10.256, 4.137, 22.71], [7.904, 2.438, 18.389], [6.442, 9.46, 19.98], [8.811, 0.634, 24.231], [9.138, 9.388, 22.415], [0.002, 7.597, 20.525], [3.559, 0.628, 24.233], [1.169, 2.394, 22.227], [0.022, 0.619, 20.544], [0.094, 4.25, 20.477], [5.318, 2.412, 18.446], [9.553, 7.708, 18.698], [5.006, 4.136, 22.714], [9.588, 6.898, 16.759], [9.3, 0.554, 18.822], [0.148, 9.467, 18.599], [3.892, 2.386, 22.427], [1.165, 9.385, 22.224], [8.815, 4.135, 24.234], [5.001, 0.634, 22.708], [2.595, 4.269, 20.237], [9.121, 4.012, 19.105], [1.122, 4.136, 24.188], [3.276, 0.477, 16.89], [9.139, 5.887, 22.424], [9.164, 5.568, 16.215], [9.335, 0.206, 16.506], [3.788, 2.778, 14.636], [5.556, 4.378, 15.399], [1.094, 6.682, 18.337], [8.424, 4.742, 17.255], [8.314, 2.88, 15.476], [2.686, 7.222, 16.321], [1.054, 9.959, 15.57], [4.007, 4.142, 18.664], [2.558, 0.51, 20.051], [8.372, 6.603, 13.71], [9.559, 7.427, 13.862], [4.036, 4.139, 15.24], [-0.157, 0.354, 15.4], [8.45, 5.459, 12.66], [8.113, 5.756, 15.077], [7.003, 7.323, 13.57], [2.645, 8.675, 18.218], [10.316, 4.623, 15.743], [5.013, 0.965, 14.3], [9.875, 10.49, 13.921], [9.931, 0.793, 11.526], [2.505, 7.182, 17.821], [4.188, 9.69, 14.674], [3.33, 5.221, 14.299], [0.148, 10.447, 12.467]]}, "run_times": ["melt and quench of 2 cells with the learned potential PET-MAD, 64 runs (171 atoms): 2,041 to 5,690 s each on 4 vCPUs (AMD EPYC, Intel Xeon).", "r²SCAN relaxation, 128 runs (171 atoms): 149 to 889 s each on 16 vCPUs (AMD EPYC, Intel Xeon).", "HSE06 single point, 4 runs (171 atoms): 454 to 640 s each on 16 vCPUs (AMD EPYC, Intel Xeon)."]}